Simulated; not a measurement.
{"formula": "Cu2CoSnS4", "space_group": "I-42m", "property": "relaxed structure and ground state", "method": {"name": "r²SCAN+rVV10", "program": "dft", "spin_orbit_shift_from": {"band gap": "r²SCAN+rVV10+SOC", "formation energy": "r²SCAN+rVV10+SOC"}, "in_general": "The crystal is relaxed with density functional theory in a plane-wave PAW code, using r²SCAN+rVV10, with spin. That is r²SCAN, a meta-GGA functional, with the nonlocal rVV10 term for dispersion forces. DFT starts from a learned potential's guess (PET-MAD or PET-OMat) where that lies near the starting structure, and from the starting structure too where the guess goes far. A few collinear magnetic orders are tried wherever a moment survives, and the relaxation keeps the starting symmetry unless such an order lowers it. All this is at 0 K, for perfectly ordered crystals, without zero-point energy, spin–orbit coupling or a Hubbard U."}, "values": {"volume_Å3_per_atom": 19.1, "density_g_per_cm3": 4.71, "formation_energy_eV_per_atom": -0.466, "cohesive_energy_eV_per_atom": 4.09, "band_gap_eV": 0.66, "least_direct_gap_eV": 0.75, "formation_energy_with_spin_orbit_eV_per_atom": -0.464, "band_gap_with_spin_orbit_eV": 0.65, "magnetic_order": "antiferromagnetic", "net_spin_moment_μB_per_formula_unit": 0.0, "largest_atomic_spin_moment_μB": 2.22}, "structure": {"cell": {"a": 5.353, "c": 10.665}, "sites": [["Cu", "4d", 0, 0.5, 0.25], ["Co", "2a", 0, 0, 0], ["Sn", "2b", 0, 0, 0.5], ["S", "8i", 0.2359, 0.2359, 0.1317]], "relaxed_in": "r²SCAN+rVV10", "starting_structure": "a measured one from the Crystallography Open Database", "before_relaxation": {"space_group": "I-42m", "cell": {"a": 5.396, "c": 10.789}, "sites": [["Cu", "4d", 0, 0.5, 0.25], ["Co", "2a", 0, 0, 0], ["Sn", "2b", 0, 0, 0.5], ["S", "8i", 0.2421, 0.2421, 0.1332]]}}, "measured": ["Measured at an unlisted temperature: a = 5.396 Å and c = 10.789 Å (Gulay et al., Journal of Alloys and Compounds 377, 306, 2004; COD 1533607). The relaxed volume is 2.7% smaller. In the measured cell, the relaxed fractional coordinates put every atom within 0.05 Å of its measured place."], "notes_on_the_results": {"notes": ["Relaxed Cu₂CoSnS₄: space group I-42m, 8 atoms in the primitive cell, 19.10 Å³ per atom, 4.71 g/cm³", "Neighbours: Cu has 4 S at 2.28 Å [CuS₄ tetrahedron]. Co has 4 S at 2.27 Å [CoS₄ tetrahedron, angles 104 to 112°]. Sn has 4 S at 2.44 Å [SnS₄ tetrahedron]. S has 1 Co at 2.27 Å, 2 Cu at 2.28 Å and 1 Sn at 2.44 Å. The shortest Cu–Co distance is 3.78 Å, Cu–Sn 3.78 Å, Cu–Cu 3.78 Å and Co–Sn 3.78 Å.", "Formation energy: −0.466 eV per atom, from fcc Cu (space group Fm-3m), ferromagnetic fcc Co (space group Fm-3m, lower in r²SCAN+rVV10 than its usual form), grey Sn (space group Fd-3m) and orthorhombic S₈ (space group Fddd).", "Magnetism: antiferromagnetic, with no net moment. Spins are opposed in half of the Co–Co pairs at 5.35 Å and in half at 6.54 Å. The spins form alternating (101) layers, 4.8 Å apart. The moments within atomic spheres, whose radii are about 0.4 of each atom's shortest bond and so grow with it, are Cu ±0.04, Co ±2.22, S ±0.05 μB.", "This is the lowest state found from five collinear starts. On the structure relaxed from parallel spins, rougher runs with fewer k-points give the states these energies in meV per Co, by the share of Co–Co pairs that are opposed: this order (half at 5.36 Å and half at 6.54 Å), −32; none at 5.36 Å and all at 6.54 Å, −21; all at 5.36 Å and half at 6.54 Å, −17.9; parallel, 0. With each relaxed and with the full k-points, this state lies 30 meV per Co below parallel spins. The list leaves out the state without moments, which lies at +1436.", "Band gap (r²SCAN+rVV10): 0.66 eV, indirect. The least direct gap is 0.75 eV. That is in the zone of the magnetic cell, which is twice as large as the crystal's primitive cell and folds its bands.", "Band gap in r²SCAN+rVV10, with spin–orbit coupling: 0.65 eV, against 0.66 eV without it.", "Spin moments in μB with the coupling (and without it, on the same k-mesh), started from the ground state's own along c: Co 2.22 (2.22). Orbital moments aren't counted.", "In r²SCAN+rVV10 the coupling raises the formation energy by 0.002 eV per atom, to −0.464."]}, "run_times": {"this_calculation": ["r²SCAN+rVV10 single point, 8 runs: from 7 s (8 atoms, 75 k-points, spin-polarised) to 52 s (16 atoms, 64 k-points, spin-polarised, light settings) on 4 vCPUs, summing to 3.3 min.", "r²SCAN+rVV10 single point, 4 runs (16 atoms, spin-polarised): from 10 s (64 k-points, light settings) to 25 s (144 k-points) on 16 vCPUs, summing to 63 s.", "r²SCAN+rVV10 relaxation, 2 runs (spin-polarised): 11 s (8 atoms, 147 k-points, 6 steps) and 19 s (16 atoms, 64 k-points, 4 steps) on 16 vCPUs (AMD EPYC).", "r²SCAN+rVV10 single point with band energies, 2 runs (16 atoms, 144 k-points, spin-polarised): 43 s (bands at 143 k-points) and 67 s (bands at 41 k-points) on 16 vCPUs.", "r²SCAN+rVV10+SOC single point with band energies (16 atoms, 60 k-points, bands at 10 k-points): 2.8 min on 16 vCPUs (AMD EPYC).", "Together these used 1.9 vCPU-hours."]}}